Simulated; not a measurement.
{"formula": "V5P3", "space_group": "P6_3/mcm", "property": "orbital make-up of the electronic states", "method": {"name": "r²SCAN, with Löwdin's projections of the states", "program": "our DFT code", "known_error": "In our tests on 61 crystals, our DFT code and VASP agreed within 0.05 eV on a centre and 1 point on a share nine times in ten, but another choice of orbitals often changes a share by 10 to 60% of itself, and typically moves a centre by 0.1 eV, or by 0.3 for an early metal's d and 0.7 for a metal's p."}, "notes": ["Our DFT code projects the states on free atoms' orbitals, made orthogonal by Löwdin's method, and our own script averages over energy, so counts and shares are approximate.", "A shell's centre is the mean energy of the middle 80% of its filled states, over all its element's atoms, and its marks are the means around their 10% and 90% points. Its count includes its share of the bonds, so a formally empty shell has one too.", "Energies are from the Fermi level, and states are counted down to −17 eV. A shell may have gaps between its marks, so its centre is a mean and needn't be a level. Weight in a distant band can pull a mark far out, and the centre too.", "Densities of states are of both spins, and are converged to about 5%, except beside narrow peaks and in dips. Those at the Fermi level are averaged over about 0.1 eV, so beside a steep edge they take in its tail.", "The rest of the states lies in shells that aren't named, such as most elements' outer s, or in no orbital, as between the atoms. Most metals' empty p shells aren't projected on, so their neighbours' counts and shares take in part of that weight."], "caution": "The crystal's structure or ground state is in some doubt; see the notes after the results.", "values": {"filled_shells": {"V 3d": {"electrons_per_atom": 4.1, "centre_eV": -2.32, "lower_mark_eV": -6.2, "upper_mark_eV": -0.4}, "P 3p": {"electrons_per_atom": 3.7, "centre_eV": -5.28, "lower_mark_eV": -7.3, "upper_mark_eV": -3.3}}, "states_at_the_fermi_level_per_eV_per_atom": 0.78, "mean_states_per_eV_per_atom_in_ranges_from_the_fermi_level": {"−1.5 to 0 eV": 0.68, "−0.3 to 0 eV": 0.85, "0 to 0.3 eV": 0.73, "0 to 1.5 eV": 0.93}, "shares_at_the_fermi_level_percent": {"V 3d": 90, "P 3p": 4, "the rest": 6}, "states_at_the_fermi_level_per_eV_per_atom_of_its_element": {"V 3d": 1.13, "P 3p": 0.078}}, "structure": {"cell": {"a": 6.923, "c": 4.787}, "sites": [["V", "4d", "1/3", "2/3", 0], ["V", "6g", 0.2551, 0, 0.25], ["P", "6g", 0.6139, 0, 0.25]], "relaxed_in": "r²SCAN", "starting_structure": "a calculated one from the Materials Project"}, "ground_state": {"method": "r²SCAN", "program": "our DFT code", "energy_above_hull_meV_per_atom": 63, "magnetic_order": "ferrimagnetic", "kind_of_order_is_decided_in_this_method": false}, "notes_on_the_results": {"notes": ["Within 1.5 eV of the Fermi level the density of states, per eV and atom and averaged over about 0.1 eV, is highest (1.11) at +0.75 eV. Within 1.5 eV of the Fermi level it is lowest (0.39) at −1.40 eV.", "The remaining notes are on the crystal's structure and ground state.", "The magnetic order is undecided, since the lowest states are too close to rank with confidence. DFT often gives a metal weak moments that the real one lacks, so this one's may not be real."]}, "run_times": {"this_property": ["Our DFT code, r²SCAN single point with density of states (16 atoms, 288 k-points, 1,694-point k-mesh for the density of states, spin-polarised): 88 s on 16 vCPUs (AMD EPYC)."]}}